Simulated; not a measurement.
{"formula": "YMnInTe3", "space_group": "P2_1/m", "property": "electric field gradients and quadrupole couplings", "method": {"name": "r²SCAN+rVV10", "program": "dft", "known_error": "In our tests on 74 crystals, none a known magnet or with a U, 83 quadrupole couplings lay typically 10% from the measured ones, but small ones can be far off, and in four salts with nearly degenerate d orbitals Fe's Mössbauer splittings were mostly 1.6 to 3 times too large."}, "notes": ["The gradients are for atoms at rest. Vzz is the tensor's principal value of largest size. A coupling is the size of eQVzz/h, for the isotope's tabulated quadrupole moment Q (Stone, IAEA, INDC(NDS)-0833, 2021). A site's number counts its element's sites in the structure's order.", "Spin–orbit coupling is left out, which can move the gradients at and beside In and Te. In our tests it moved some heavy elements' by next to nothing, and Bi's in Bi₂Se₃ by over half.", "The gradients are those of the magnetic state, whose order, uneven filling of the orbitals or slight distortion can give a site a gradient or an asymmetry that the structure's symmetry forbids. Where it makes a site's atoms differ, the largest is given. An NQR line leaves out the hyperfine field of that order, which would split it.", "The remaining notes are on the crystal's structure and ground state.", "Without a U, the gap in r²SCAN+rVV10 of a compound with moments on an open d shell can be several times too narrow.", "r²SCAN+rVV10 can choose the wrong magnetic order, or give one to a crystal that really has none."], "caution": "The crystal's structure or ground state is in some doubt; see the notes after the results.", "structure": {"cell": {"a": 9.341, "b": 4.383, "c": 10.013, "beta": 105.4}, "sites": [["Y", "2e", 0.1683, 0.25, 0.1432], ["Mn", "2e", 0.5778, 0.25, 0.5978], ["In", "2e", 0.6977, 0.25, 0.2142], ["Te", "2e", 0.0525, 0.25, 0.8283], ["Te", "2e", 0.282, 0.25, 0.4725], ["Te", "2e", 0.6048, 0.25, 0.8734]], "relaxed_in": "r²SCAN+rVV10", "starting_structure": "a calculated one from the Open Quantum Materials Database"}, "values": {"sites": {"Y": {"Vzz_1e21_V_per_m2": 1.03, "asymmetry": 0.23}, "Mn": {"Vzz_1e21_V_per_m2": 0.85, "asymmetry": 0.49, "isotope": "55Mn", "quadrupole_coupling_size_MHz": 6.81, "highest_NQR_line_MHz": 1.96}, "In": {"Vzz_1e21_V_per_m2": 1.63, "asymmetry": 0.23, "Vzz_axis": "towards a neighbouring Te", "isotope": "115In", "quadrupole_coupling_size_MHz": 30.4, "highest_NQR_line_MHz": 5.04}, "Te1": {"Vzz_1e21_V_per_m2": -7.45, "asymmetry": 0.56}, "Te2": {"Vzz_1e21_V_per_m2": -5.95, "asymmetry": 0.26}, "Te3": {"Vzz_1e21_V_per_m2": 10.1, "asymmetry": 0.24}}}, "ground_state": {"method": "r²SCAN+rVV10", "program": "dft", "energy_above_hull_meV_per_atom": 33, "magnetic_order": "antiferromagnetic"}, "notes_on_the_results": {"notes": ["By Löwdin's projections, In's p orbital along the axis of Vzz holds 0.35 electrons, and the two across it 0.38 each on average. These counts move charge from anions to cations, so they compare only between sites with like neighbours, and to about 0.03 electron. In our tests an imbalance of under 0.2 electron followed the gradient poorly.", "The remaining notes are on the crystal's structure and ground state.", "The crystal's relaxation moved far from the starting structure."]}, "run_times": {"this_property": ["r²SCAN+rVV10 single point with electric field gradients (12 atoms, 100 k-points, spin-polarised): 72 s on 16 vCPUs (Intel Xeon).", "r²SCAN+rVV10 single point (12 atoms, 100 k-points, spin-polarised): 96 s on 16 vCPUs (Intel Xeon).", "Together these used 45 vCPU-minutes."]}}